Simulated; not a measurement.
{"formula": "ZnAl2S4", "space_group": "Fd-3m", "property": "point defect", "of": {"defect": "interstitial Al"}, "method": {"name": "r²SCAN supercell at one k-point, searched from several starting structures in PBEsol, corrected for its size, and set against HSE06's band edges", "program": "VASP 6.6.1, with our DFT code for the band edges and the permittivity, and pydefect 0.10.1 for the correction", "known_error": "This sort of defect wasn't checked systematically, but donors' levels deeper than 0.1 eV were 0.4 eV from measured ones on average, and anion vacancies' 0.6 eV; formation energies were 0.5 eV off for Schottky and Frenkel pairs, nearly all in halides, and a like calculation of neutral oxygen vacancies was 0.8 eV off."}, "notes": ["The remaining notes are on the crystal's structure and ground state.", "The gap in r²SCAN is typically 20 to 30% too narrow, by our tests."], "caution": "Some of these results are doubtful; see the notes after them.", "structure": {"origin_choice": 2, "cell": {"a": 10.017}, "sites": [["Zn", "8a", 0.125, 0.125, 0.125], ["Al", "16d", 0.5, 0.5, 0.5], ["S", "32e", 0.2593, 0.2593, 0.2593]], "relaxed_in": "r²SCAN", "starting_structure": "a measured one from the Crystallography Open Database"}, "values": {"host_band_gap_eV": 3.43, "stable_charges": null, "transition_levels": [{"charges": "+3/+2", "above_valence_band_eV": null, "below_conduction_band_eV": null}, {"charges": "+2/+1", "above_valence_band_eV": null, "below_conduction_band_eV": null}, {"charges": "+1/0", "above_valence_band_eV": 2.7, "below_conduction_band_eV": 0.73}, {"charges": "0/-1", "above_valence_band_eV": 3.06, "below_conduction_band_eV": 0.37}], "formation_energy_with_fermi_level_at_valence_band_top_eV": {"+3": -2.9, "+2": null, "+1": 1.5, "0": 4.2, "-1": 7.26}, "formation_energy_with_fermi_level_in_mid_gap_eV": 2.25, "growth_for_these_energies": {"favours_the_defect": "most", "chemical_potentials_from_elements_at_0_K_eV": {"Al": 0.0}, "in_equilibrium_with": ["elemental Al"]}, "opposite_growth": {"chemical_potentials_from_elements_at_0_K_eV": {"Al": -3.23}, "in_equilibrium_with": ["elemental S", "solid ZnS from the Materials Project"], "adds_to_formation_energy_eV": 3.23}, "unpaired_electrons": {"+3": 0, "+2": 1, "+1": 0, "0": 1, "-1": 0}}, "ground_state": {"method": "r²SCAN", "program": "our DFT code", "energy_above_hull_meV_per_atom": 0, "magnetic_order": "none"}, "notes_on_the_results": {"notes": ["Charges from +3 to −1 were calculated, in a supercell of 56 atoms whose images lie 10.0 Å apart. There, at one mean-value k-point, away from Γ, VASP relaxed 15 defect structures with PBEsol, and then, with r²SCAN, the best at each charge that the defect held. A relaxation stops, often at its first step in the second functional, once it is predicted to gain under 4 meV more in the first or 8 meV in the second, and that gain is counted. One that runs out of steps may have up to 50 meV left. The size correction (after Kumagai and Oba) uses a static permittivity of 10.6.", "Aligned by the mean electrostatic potential, HSE06's valence-band top lies 0.43 eV below r²SCAN's, and its conduction-band bottom 0.08 eV above r²SCAN's, whose gap is 2.92 eV with the supercell's settings. Unless it is said below, a deep level stays put while those edges move, so its depth changes by that edge's shift.", "At a charge of +3, it has 4 S at 2.19 to 2.22 Å. At a charge of +2, with one unpaired electron and 38% of the atoms' spin on one Al, it has 5 S at 2.26 to 2.73 Å and 1 Zn at 2.74 Å, and one Zn atom has moved 1.6 Å away from it. At a charge of +1, it has 5 S at 2.29 to 2.78 Å and 1 Zn at 2.67 Å, and one Zn atom has moved 1.5 Å away from it. At a charge of 0, with one unpaired electron and 38% of the atoms' spin on one Zn and one Al, it has 3 S at 2.29 to 2.39 Å and 1 Zn at 2.71 Å, and one Zn atom has moved 1.8 Å away from it. At a charge of −1, it has 3 S at 2.29 to 2.38 Å and 1 Zn at 2.59 Å, and one Zn atom has moved 1.8 Å away from it.", "The following capture's numbers are only for information, and aren't settled, since the energy of one of its two charges isn't. At a charge of +2 the defect can capture a hole from the valence-band top, which frees 2.12 eV. The atoms then rearrange, by 15.1 amu^½ Å in mass-weighted distance, and give 0.71 eV to phonons, so the emission peaks at 1.41 eV. Of that relaxation, 0.04 eV is the correction for the cell's size, mostly for the ions' polarisation beyond it. The motion and its forces are only those within the cell. An atom moves by 1.5 Å or more, so that distance is too long if a like site lies nearer. By the forces that set off that motion, the phonons' mean energy is 21 meV, and so the Huang–Rhys factor is 34. That makes the band 0.29 eV wide at half its height in the cold, and 0.46 eV at 300 K. The two states' parabolas cross 0.69 eV up, which is the classical barrier to capture without light. Any error in HSE06's gap passes into these energies.", "A separate search, for the crystal's doping limits, found this defect lower, with a formation energy at the valence-band top of −1.11 eV at a charge of +2. So which charges are stable isn't settled, nor is any level or energy that this undercuts.", "These numbers aren't settled, and are only for information. The charges that came out stable are +3, +2, +1, 0 and −1. With the Fermi level at the valence-band top, the formation energy came out at −0.78 eV at a charge of +2. Counted from the valence-band top, the runs put the level (+3/+2) at 2.12 eV and the level (+2/+1) at 2.28 eV.", "With the Fermi level less than 0.97 eV above the valence-band top its energy is below zero, so it would form until it had pushed the Fermi level back.", "The size correction reaches 2.1 eV, so the energy at a charge of +3 is less sure. Each charge's spin was chosen in PBEsol, at a k-point that splits degenerate levels, so a higher one may be the true one. Only its likeliest places were calculated, so a lower one may have been missed. Only the nearest neighbours are listed, so longer bonds may be left out. HSE06 often makes so wide a gap too narrow, by a few tenths of an eV or, in the widest, by over 2 eV, so levels may lie further from one edge or both than is given, and one just inside the true gap may be missed. The edges' error also passes into the formation energies of charged states, and of those with a shallow or localised carrier."]}, "run_times": {"this_property": ["Our DFT code, r²SCAN single point (14 atoms, 4×4×4 k-mesh): 5 s on 4 vCPUs (Intel Xeon).", "Our DFT code, HSE06 single point with band energies (14 atoms, 4×4×4 k-mesh, bands at 1 k-point): 45 s on 16 vCPUs (Intel Xeon).", "Our DFT code, r²SCAN single point with band energies (14 atoms, 4×4×4 k-mesh, bands at 4 k-points): 5 s on 4 vCPUs (Intel Xeon).", "Our DFT code, r²SCAN DFPT Γ-point phonons, permittivity and Born charges with their ground state (14 atoms, 4×4×4 k-mesh, further k-points of its own for the field's response): 23 s on 16 vCPUs (Intel Xeon).", "pydefect, finite-size charge corrections, 18 runs: 2 to 3 s each on 4 vCPUs, summing to 46 s.", "Its runs, timed or not, include those on the perfect crystal, and any on an element, but not those behind its hull of competing phases."]}}